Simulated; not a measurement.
{"formula": "In2SnO5", "space_group": "Cmcm", "property": "point defect", "of": {"defect": "Sn vacancy"}, "method": {"name": "r²SCAN supercell at one k-point, searched from several starting structures in PBEsol, corrected for its size, and set against HSE06's band edges", "program": "VASP 6.6.1, with our DFT code for the band edges and the permittivity, our DFT code for the search for higher spins, and pydefect 0.10.1 for the correction"}, "notes": ["Charges from +4 to −4 were calculated, in a supercell of 80 atoms whose images lie 10.5 Å apart. There, at one mean-value k-point, away from Γ, VASP relaxed 68 defect structures with PBEsol, and then, with r²SCAN, the best at each charge that the defect held. A relaxation stops, often at its first step in the second functional, once it is predicted to gain under 4 meV more in the first or 8 meV in the second, and that gain is counted. One that runs out of steps may have up to 50 meV left. The size correction (after Kumagai and Oba) uses a static permittivity of 8.4 to 12.8 by axis.", "At a charge of −2 or above, the vacancy's holes can bond the anions around it in many ways. So further starting structures brought those anions together, or moved one towards the empty site. The most promising new structures, if any, were also relaxed in r²SCAN, and count where it finds them clearly lower. A still lower one isn't ruled out.", "The remaining notes are on the crystal's structure and ground state.", "The gap of an oxide of Zn, Cd, In or tetravalent Sn in r²SCAN is often half the real one."], "caution": "Some of these results are doubtful; see the notes after them.", "values": {"host_band_gap_eV": 2.92, "stable_charges": null, "transition_levels": [{"charges": "+4/+2", "above_valence_band_eV": null, "below_conduction_band_eV": null}, {"charges": "+2/+1", "above_valence_band_eV": 0.68, "below_conduction_band_eV": 2.24}, {"charges": "+1/0", "above_valence_band_eV": 1.11, "below_conduction_band_eV": 1.81}, {"charges": "0/-1", "above_valence_band_eV": 1.5, "below_conduction_band_eV": 1.43}], "formation_energy_with_fermi_level_at_valence_band_top_eV": {"+4": 3.52, "+3": 3.92, "+2": 4.31, "+1": 5.0, "0": 6.1, "-1": 7.6, "-2": 10.56, "-3": null}, "formation_energy_with_fermi_level_in_mid_gap_eV": 6.1, "growth_for_these_energies": {"favours_the_defect": "most", "chemical_potentials_from_elements_at_0_K_eV": {"Sn": -3.41}, "in_equilibrium_with": ["the phases into which the crystal would decompose, in its place", "O₂ gas at 1000 K and 1 bar", "solid SnO₂ from the Materials Project"]}, "opposite_growth": {"chemical_potentials_from_elements_at_0_K_eV": {"Sn": 0.0}, "in_equilibrium_with": ["the phases into which the crystal would decompose, in its place", "elemental Sn"], "adds_to_formation_energy_eV": 3.41}, "unpaired_electrons": {"+4": 2, "+2": 2, "+1": 1, "0": 2, "-1": 1}, "capture_of_a_carrier": {"charge_before": -1, "captures": "hole", "zero_phonon_line_eV": 1.49, "relaxation_energy_eV": null, "mean_phonon_energy_meV": null, "huang_rhys_factor": null, "classical_barrier_to_nonradiative_capture_eV": null, "emission_peak_if_radiative_eV": null, "emission_width_at_300_K_eV": null}}, "structure": {"cell": {"a": 4.019, "b": 10.726, "c": 10.5}, "sites": [["Sn", "4c", 0, 0.182, 0.25], ["In", "8f", 0, 0.1379, 0.5668], ["O", "4c", 0, 0.7451, 0.25], ["O", "8f", 0, 0.0503, 0.1158], ["O", "8f", 0, 0.2995, 0.0866]], "relaxed_in": "r²SCAN", "starting_structure": "a guess, made by putting other elements into a known structure and scaling its cell"}, "ground_state": {"method": "r²SCAN", "program": "our DFT code", "energy_above_hull_meV_per_atom": 58, "magnetic_order": "none"}, "notes_on_the_results": {"notes": ["Aligned by the mean electrostatic potential, HSE06's valence-band top lies 0.70 eV below r²SCAN's, and its conduction-band bottom 0.23 eV above r²SCAN's, whose gap is 2.00 eV with the supercell's settings. These values leave out spin–orbit coupling, which hardly changes the ground state's gap. Unless it is said below, a deep level stays put while those edges move, so its depth changes by that edge's shift.", "At a charge of −1, with one unpaired electron and 97% of the atoms' spin on two O, its 6 nearest O (at first 1.99 to 2.13 Å away) move by up to 0.3 Å outwards and 0.2 Å inwards, and two O have formed a bond of 1.35 Å. At a charge of 0, with two unpaired electrons and 86% of the atoms' spin on two O, one O atom nearby moves 1.0 Å, and then has 1 O at 1.23 Å, while one other O atom moves 0.9 Å. At a charge of +1, with one unpaired electron and 94% of the atoms' spin on three O, one O atom nearby moves 2.4 Å, into the empty site, and then has 2 O at 1.36 Å. At a charge of +2, with two unpaired electrons and 55% of the atoms' spin on two O, one O atom nearby moves 2.3 Å, into the empty site, and then has 2 O at 1.35 Å. At a charge of +4, with two unpaired electrons and 76% of the atoms' spin on two O, one O atom nearby moves 2.3 Å, into the empty site, and then has 2 O at 1.40 to 1.44 Å, and 5 atoms have between them formed 3 O–O bonds of 1.26 to 1.44 Å.", "These energies put the crystal 58 meV per atom above its competing phases of other formulas, so it is taken as level with them, which narrows the chemical potentials' range or fixes them.", "Where a closed shell's last filled and first empty orbitals lay close in energy and were at least partly localised, our DFT code relaxed it in r²SCAN both without spin and as a triplet. For the charge of +4, where they lay 0.35 eV apart, the triplet was then relaxed in VASP too, and there it lies 0.80 eV lower than the closed shell, and so takes its place. For the charge of +2, where they lay 0.34 eV apart, the triplet was then relaxed in VASP too, and there it lies 0.36 eV lower than the closed shell, and so takes its place. No state with opposed spins and no net moment was sought.", "At a charge of −1 the defect can capture a hole from the valence-band top, which frees 1.49 eV. The energy that the atoms then give to phonons is uncertain, since before they move the captured carrier may lie partly in a band, so it isn't given, and nor is what follows from it. Any error in HSE06's gap passes into these energies. The hole is taken from its band's edge, though by this method it first traps itself in this crystal, by 0.49 eV, which would lower the zero-phonon line by as much.", "This method gives each carrier all of its band edge's move from r²SCAN to HSE06, or none of it, though a carrier may really take a part. Carriers that several atoms near the defect share are given none, which may leave the calculated state too low at a charge of +4, +2 and 0. That leaves the list of stable charges and the level (+4/+2) unsettled.", "With the Fermi level at the conduction-band bottom, In on Sn's site and a distant vacancy of In together seem to cost less, so there this vacancy may turn into such a pair.", "These numbers aren't settled, and are only for information. The charges that came out stable are +4, +2, +1, 0 and −1. Counted from the valence-band top, the runs put the level (+4/+2) at 0.40 eV.", "O₂ is taken as no richer than at 1000 K and 1 bar, and all else is at 0 K. No growth is in equilibrium with so unstable a crystal. Its own atoms' chemical potentials are on average 0.06 eV higher than those that are used, and one element's may be many times that, which would shift the formation energies, but not the levels.", "The size correction reaches 2.5 eV, so the energy at a charge of −3 is less sure. The level (+2/+1) lies inside r²SCAN's own valence band, and would leave the gap if it moved with that edge to HSE06's. By this method, the last hole at a charge of +4 is bound hardly more deeply, if at all, than one that traps itself in the perfect crystal, which gains 0.49 eV with its self-interaction avoided. So it may belong or pass to the host, and that charge may not be stable. Each charge's spin was chosen at a k-point that splits degenerate levels, and in PBEsol unless another came close there or a triplet was run as above, so a higher one may be the true one. Only the nearest neighbours are listed, so longer bonds may be left out. HSE06 often makes so wide a gap too narrow, by a few tenths of an eV or, in the widest, by over 2 eV, so levels may lie further from one edge or both than is given, and one just inside the true gap may be missed. The edges' error also passes into the formation energies of charged states, and of those with a shallow or localised carrier.", "Separate calculations, on this crystal or similar ones, suggest that, at a charge of −3 or −4, the vacancy may have a lower structure than this search found, in which an atom of another element has left its own site for the empty one. So the values that this is estimated to change most aren't given, and others may be off by some tenths of an eV. The other values and notes are for the structures that were found, which may persist behind a barrier that wasn't calculated."], "on_the_method": {"known_error": "This sort of defect wasn't checked systematically, but donors' levels deeper than 0.1 eV were 0.4 eV from measured ones on average, and anion vacancies' 0.6 eV; formation energies were 0.5 eV off for Schottky and Frenkel pairs, nearly all in halides, and a like calculation of neutral oxygen vacancies was 0.8 eV off."}}, "run_times": {"this_property": ["Our DFT code, r²SCAN single point (16 atoms, 48 k-points): 8 s on 4 vCPUs (AMD EPYC).", "Our DFT code, HSE06 single point with band energies (16 atoms, 81 k-points, bands at 3 k-points): 2.0 min on 16 vCPUs (AMD EPYC).", "Our DFT code, r²SCAN single point with band energies (16 atoms, 96 k-points, bands at 4 k-points): 9 s on 4 vCPUs (AMD EPYC).", "Our DFT code, r²SCAN DFPT Γ-point phonons, permittivity and Born charges with their ground state (16 atoms, 80 k-points, further k-points of its own for the field's response): 72 s on 16 vCPUs (AMD EPYC).", "pydefect, finite-size charge corrections, 71 runs: 2 to 4 s each on 4 vCPUs, summing to 3.1 min.", "Our DFT code, r²SCAN relaxation of a supercell's atoms, to compare its spins, 4 runs (79 atoms, 1 k-point): from 64 s (3 steps) to 15 min (spin-polarised, 8 steps) on 4 vCPUs (Intel Xeon), summing to 27 min.", "Its runs, timed or not, include those on the perfect crystal, and any on an element, but not those behind its hull of competing phases."]}}